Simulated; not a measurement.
{"formula": "Tl5Ti2Cl12", "space_group": "C2", "property": "relaxed structure and formation energy", "method": {"name": "r²SCAN+U+rVV10 (U = 1.4 eV on Ti)", "program": "our DFT code", "known_error": "On oxides and halides with a U in our tests, it missed measured formation enthalpies by 0.03 eV per atom and volumes by 2% on average. Its competing phases and elements may have used any of our builds. Put on one zero, their energies agreed within 0.13 meV per atom in nine of ten, but about one magnetic run in fifty ended in another state."}, "notes": ["DFT took every step of the relaxation. No distortion of lower symmetry was looked for, except any that an order of spins or orbitals brings, so the crystal may be unstable against one.", "The values with spin–orbit coupling rest on a further run, with no atom moved and the spins started along c. All the others leave it out. In our tests on six compounds, our DFT code and VASP differed by 0.01 eV per atom on average in the coupling's effect on the formation energy.", "The hull is built from a list of measured and predicted phases of these elements, in the same method. Most of those were relaxed by a learned potential and then loosely by DFT, which in a few left the potential's cell as it was.", "The energies of the metals with a U, and of O₂, F₂ and Cl₂, each have a shift that is fitted to measured formation enthalpies.", "A label such as Tl1 counts that element's sites, in the structure's order.", "The formation energy is relative to hcp Tl, Ti's fitted energy and Cl₂'s fitted energy.", "Our list of phases has no other structure of this formula, so none was compared.", "Its gap is called direct or indirect in the zone of the magnetic cell, which is twice as large as the crystal's primitive cell and folds its bands.", "In our tests on five chlorides and bromides, the gap in r²SCAN with a U was up to 1.5 eV too narrow.", "r²SCAN+U+rVV10 can choose the wrong magnetic order, or give one to a crystal that really has none.", "A U can give moments to a compound with one d electron that really has none, as it does the metal SrVO₃, and VO₂, whose ions really pair.", "With a U, an order of the d orbitals can distort a crystal far more than it really does."], "caution": "Some of these results are doubtful; see the notes after them.", "structure": {"cell": {"a": 16.289, "b": 7.304, "c": 8.968, "beta": 96.71}, "sites": [["Tl", "2a", 0, 0, 0], ["Tl", "4c", 0.2389, 0.5018, 0.7915], ["Tl", "4c", 0.2485, 0.0088, 0.7873], ["Ti", "2b", 0, 0.2737, 0.5], ["Ti", "2b", 0, 0.7554, 0.5], ["Cl", "4c", 0.0262, 0.5001, 0.6892], ["Cl", "4c", 0.0307, 0.0219, 0.6749], ["Cl", "4c", 0.1365, 0.265, 0.4602], ["Cl", "4c", 0.1383, 0.758, 0.4613], ["Cl", "4c", 0.1457, 0.2597, 0.0054], ["Cl", "4c", 0.1476, 0.7509, 0.9868]], "relaxed_in": "r²SCAN+U+rVV10 (U = 1.4 eV on Ti)", "before_relaxation": {"source": "a calculated one from the Alexandria database", "space_group": "C2/m", "cell": {"a": 17.387, "b": 7.33, "c": 10.628, "beta": 105.49}, "sites": [["Tl", "2a", 0, 0, 0], ["Tl", "4i", 0.3016, 0, 0.1295], ["Tl", "4i", 0.3148, 0, 0.7064], ["Ti", "4h", 0, 0.2373, 0.5], ["Cl", "4i", 0.0004, 0, 0.6632], ["Cl", "4i", 0.4999, 0, 0.3476], ["Cl", "8j", 0.1365, 0.2446, 0.559], ["Cl", "8j", 0.1529, 0.2497, 0.0746]]}}, "values": {"formation_energy_eV_per_atom": -1.414, "energy_above_hull_meV_per_atom": 103, "band_gap_eV": 0.56, "gap_is_direct": false, "least_direct_gap_eV": 0.58, "density_g_per_cm3": 4.84, "volume_Å3_per_atom": 27.89, "magnetic_order": "antiferromagnetic", "kind_of_order_is_decided_in_this_method": true, "net_moment_μB_per_formula_unit": 0.0, "formation_energy_with_spin_orbit_eV_per_atom": -1.368, "band_gap_with_spin_orbit_eV": 0.58, "dimensions_of_bonding": 3, "is_polar": true, "nearest_neighbours_Å": {"Ti–Cl": 2.29, "Tl–Cl": 3.0}, "neighbours": {"Tl1": "6 Cl (2 at 3.02 and 4 at 3.03 Å) [TlCl₆ octahedron, angles 76 to 107°]", "Tl2": "9 Cl at 3.03 to 3.74 Å and 3 Tl (1 at 3.60, 1 at 3.71 and 1 at 3.76 Å)", "Tl3": "7 Cl at 3.00 to 3.57 Å and 3 Tl (1 at 3.60, 1 at 3.71 and 1 at 3.76 Å) [2 more Cl at 3.73 to 3.77 Å]", "Ti1": "6 Cl (2 at 2.29, 2 at 2.37 and 2 at 2.43 Å) [TiCl₆ octahedron, angles 82 to 93°]", "Ti2": "6 Cl (2 at 2.32, 2 at 2.51 and 2 at 2.52 Å) [TiCl₆ octahedron, angles 78 to 98°]", "Cl1": "2 Ti at 2.37 and 2.52 Å (92° apart) and 1 Tl at 3.48 Å", "Cl2": "2 Ti at 2.43 and 2.51 Å (100° apart) and 2 Tl at 3.02 and 3.57 Å", "Cl3": "1 Ti at 2.29 Å and 1 Tl at 3.55 Å (Ti–Cl–Tl 133°)", "Cl4": "1 Ti at 2.32 Å and 4 Tl at 3.56 to 3.73 Å", "Cl5 and Cl6": "5 Tl at 3.00 to 3.28 Å"}, "shortest_distances_of_other_pairs_Å": {"Ti–Ti": 3.52}, "lowest_mixture_of_other_formulas": [{"formula": "Tl2TiCl6", "space_group": "Fm-3m", "share_of_atoms": 0.474, "formation_energy_eV_per_atom": -1.558, "structure_is_from": "our own calculations"}, {"formula": "Tl3Ti2Cl9", "space_group": "Cmc2_1", "share_of_atoms": 0.368, "formation_energy_eV_per_atom": -1.616, "structure_is_by_analogy": true}, {"formula": "TlCl", "space_group": "Pm-3m", "share_of_atoms": 0.158, "formation_energy_eV_per_atom": -1.158, "structure_is_from": "the Materials Project"}], "energy_above_that_mixture_meV_per_atom": 103}, "notes_on_the_results": {"notes": ["The crystal's relaxation began in space group C2/m with 19 atoms in the primitive cell, and didn't keep that symmetry.", "Through its 6 Cl, Tl1 shares faces with 2 Tl, edges with 2 Tl, and corners with 8 Tl (Tl–Cl–Tl 135 to 146°) and 4 Ti. Through its 9 Cl, Tl2 shares faces with 3 Tl, edges with 6 Tl and 2 Ti, and corners with 2 Tl and 2 Ti. Through its 7 Cl, Tl3 shares faces with 4 Tl, edges with 3 Tl, and corners with 2 Tl and 4 Ti. Through its 6 Cl, each Ti shares edges with 2 Tl and 2 Ti, and corners with 8 Tl.", "The spins lie 7.3 Å or more apart and hardly couple, so they would be paramagnetic at all but the lowest temperatures.", "Occupations of the d shells' natural orbitals, out of 1 for each spin, with U = 1.4 eV on Ti: Ti1, majority 0.36, 0.31, 0.19, 0.18, 0.15 and minority 0.36, 0.31, 0.19, 0.18, 0.12; Ti2, majority 0.95, 0.30, 0.19, 0.15, 0.13 and minority 0.26, 0.18, 0.12, 0.11, 0.04.", "The electrons with a U may settle in several states, and this is the lowest that a search found in this cell. The orbitals with a U have less symmetry than the starting structure, and the atoms were free to follow.", "Spin–orbit coupling changes the gap by at most a third, and on average narrows the direct gaps by under a third of the least one, so the bands are taken not to be inverted by it. Its band edges weren't searched for again with spin–orbit coupling, so its gap with that may be too wide."]}, "run_times": {"relaxation_and_ground_state": ["The learned potential PET-MAD, first guess at the structure, which DFT may not use (19 atoms): 22 s on 4 vCPUs (AMD EPYC).", "Our DFT code, r²SCAN+U+rVV10 single point, 41 runs: from 10 s (19 atoms, 48 k-points, light settings) to 78 s (38 atoms, 24 k-points, spin-polarised, light settings) on 16 vCPUs (Intel Xeon), summing to 25 min.", "Our DFT code, r²SCAN+U+rVV10 search for the lowest filling of the orbitals, 4 runs (19 atoms, spin-polarised, light settings): from 2.2 min (9 k-points) to 10 min (6 k-points) on 4 vCPUs (Intel Xeon), summing to 22 min.", "Our DFT code, r²SCAN+U+rVV10 search for the lowest filling of the orbitals, 2 runs (38 atoms, 4 k-points, spin-polarised, light settings): 65 to 84 s each on 16 vCPUs (Intel Xeon).", "Our DFT code, r²SCAN+U+rVV10 relaxation, 12 runs (spin-polarised): from 18 s (19 atoms, 24 k-points, 2 steps) to 7.0 min (38 atoms, 60 k-points, 2 steps) on 16 vCPUs (Intel Xeon), summing to 19 min.", "Our DFT code, r²SCAN+U+rVV10 single point with band energies, 3 runs (38 atoms, spin-polarised): from 64 s (18 k-points, bands at 13 k-points) to 8.5 min (60 k-points, bands at 93 k-points) on 16 vCPUs (Intel Xeon), summing to 12 min.", "Our DFT code, r²SCAN+U+rVV10+SOC single point with band energies (38 atoms, 18 k-points, bands at 13 k-points): 3.2 min on 16 vCPUs (Intel Xeon).", "Together these used 18 vCPU-hours."]}}